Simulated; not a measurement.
{"formula": "FeSn2", "space_group": "Fddd", "property": "magnetic ground state among collinear orders", "method": {"name": "r²SCAN", "program": "dft", "known_error": "On metals of V to Ni other than oxides and halides in our tests, it told rightly whether a magnet has a net moment or is an antiferromagnet in 82 of 96, made strong magnets' net moments 14% too large on average, and gave moments to 13 of 22 that have no magnetic order. Its competing phases and elements may have used any of our builds. Put on one zero, their energies agreed within 0.13 meV per atom in nine of ten, but about one magnetic run in fifty ended in another state."}, "notes": ["The moments are spins alone, and a site's is that within a sphere whose radius is about 0.4 of its atom's shortest bond.", "A label such as Sn1 counts that element's sites, in the structure's order.", "The values with spin–orbit coupling rest on a further run, with no atom moved and the spins started along c. All the others leave it out.", "Moments that are too large can reverse the polarisation's sign, as they do in iron.", "r²SCAN puts the magnetic metals Cr, Fe and Co too low in energy beside many of their compounds, so one that has been made can seem unstable, most of all where that element is among its competing phases. r²SCAN puts grey tin, the reference for Sn, about 0.1 eV per atom too far below white tin, the metal (against the real difference in Mehl et al., arXiv:2010.07168). So a metal's formation energy can be about 0.1 eV too high for each Sn atom, as our fit to measured intermetallics also finds, with a wide scatter. That changes its energy above the hull only where elemental Sn is a competing phase.", "In our tests r²SCAN made most magnetic metals' net moments too large, a few by over half. A weak moment can be several times too large, and even a large one may not be real."], "caution": "Some of these results are doubtful; see the notes after them.", "values": {"magnetic_order": "ferromagnetic", "kind_of_order_is_decided_in_this_method": true, "net_moment_μB_per_formula_unit": 2.31, "magnetisation_T": 0.46, "site_moments_μB": {"Fe": 2.66, "Sn1": -0.05, "Sn2": -0.07}, "spin_polarisation_at_fermi_level_percent": -1, "with_spin_orbit": {"sizes_of_spin_moments_μB": {"Fe": 2.67}, "net_spin_moment_μB_per_formula_unit": 2.35}, "without_it_on_the_same_k_points": {"sizes_of_spin_moments_μB": {"Fe": 2.67}, "net_spin_moment_μB_per_formula_unit": 2.35}, "list_of_orders": [{"order": "parallel spins", "energy_meV_per_magnetic_atom": 0}, {"order": "spins opposed in none of the Fe–Fe pairs at 2.69 Å and half at 4.73 Å", "energy_meV_per_magnetic_atom": 48}, {"order": "spins opposed in none of the Fe–Fe pairs at 2.69 Å and all at 4.73 Å", "energy_meV_per_magnetic_atom": 89}, {"order": "spins opposed in 1/4 of the Fe–Fe pairs at 2.69 Å and none at 4.73 Å", "energy_meV_per_magnetic_atom": 93}, {"order": "spins opposed in all of the Fe–Fe pairs at 2.69 Å and all at 4.73 Å", "energy_meV_per_magnetic_atom": 203}]}, "measured": ["Measured on FeSn2 (tetragonal, I4/mcm): ordered moment 1.6 μB (for Fe, neutron diffraction)."], "structure": {"origin_choice": 2, "cell": {"a": 5.414, "b": 9.308, "c": 18.752}, "sites": [["Fe", "16g", 0.125, 0.125, 0.2511], ["Sn", "16f", 0.125, 0.2909, 0.125], ["Sn", "16g", 0.125, 0.125, 0.5443]], "relaxed_in": "r²SCAN", "starting_structure": "a calculated one from the Alexandria database"}, "ground_state": {"method": "r²SCAN", "program": "dft", "energy_above_hull_meV_per_atom": 159}, "notes_on_the_results": {"notes": ["By their coarse meshes of k-points, the list's energies can be several meV off.", "The polarisation is averaged over about 0.1 eV, and is negative since it favours the minority spin.", "Another structure of this formula, a measured one (COD 8102963) in space group I4/mcm, lies 34 meV per atom below the crystal.", "This is the lowest state found from 13 collinear starts. The list's distances and energies, per Fe, are from rougher runs with fewer k-points, on the structure relaxed from parallel spins. With the two compared states relaxed and with the full k-points, the best other state lies 42 meV per Fe higher. The list leaves out further states, from +105 up."]}}